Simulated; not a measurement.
{"formula": "AgVS2", "space_group": "P6_3/mmc", "property": "band gap", "method": {"name": "HSE06, without phonons or spin–orbit coupling", "program": "dft", "known_error": "In our tests on 44 magnetic insulators of 3d metals, HSE06 missed the measured gap, mostly an edge of absorption, by 0.7 eV on average, and was usually too wide."}, "notes": ["Whether the gap is direct is judged in the zone of the magnetic cell, which is twice as large as the crystal's primitive cell and folds its bands.", "HSE06 can open a false gap in a magnetic chalcogenide, pnictide or intermetallic compound of V, Cr, Fe, Co or Ni that is really a metal, or make a real gap far too wide: in one of our tests three times the measured one.", "The remaining notes are on the crystal's structure and ground state.", "r²SCAN can give a metal moments that are too large, or that the real one lacks, and can choose the wrong order."], "caution": "The crystal's structure or ground state is in some doubt; see the notes after the results.", "values": {"band_gap_eV": 0.15, "gap_type": "direct", "least_direct_gap_eV": 0.15, "sizes_of_the_largest_moments_within_atomic_spheres_μB": {"V": 1.27}}, "structure": {"cell": {"a": 3.246, "c": 15.316}, "sites": [["Ag", "2a", 0, 0, 0], ["V", "2c", "1/3", "2/3", 0.25], ["S", "4e", 0, 0, 0.1565]], "relaxed_in": "r²SCAN", "starting_structure": "a calculated one, made by putting other elements into a structure from the Materials Project or the Crystallography Open Database and relaxing it with the learned potential PET-OMat"}, "ground_state": {"method": "r²SCAN", "program": "dft", "energy_above_hull_meV_per_atom": 6, "band_gap_eV": 0.0, "magnetic_order": "antiferromagnetic"}, "notes_on_the_results": {"notes": ["The remaining notes are on the crystal's structure and ground state.", "Learned potentials relaxed some other structures of this formula and put them higher, and DFT didn't calculate them, so one may still be lower.", "In its magnetic order, a distortion strains the crystal by up to 0.4% and shifts atoms by up to 0.06 Å, which is averaged out in the structure that is given.", "The ground state's bands, in r²SCAN, touch or overlap only slightly, and that functional can close a real gap."]}, "run_times": {"this_property": ["HSE06 single point with band energies, 3 runs (16 atoms, 70 k-points, spin-polarised): from 72 s (bands at 9 k-points) to 74 s (bands at 5 k-points) on 16 vCPUs (AMD EPYC), summing to 3.6 min.", "HSE06 single point with band energies (16 atoms, 70 k-points, bands at 9 k-points, spin-polarised): 48 s on 32 vCPUs (AMD EPYC).", "PBEsol+U single point, 4 runs (16 atoms, 15 k-points, spin-polarised): 14 to 49 s each on 4 vCPUs (AMD EPYC), summing to 1.9 min.", "PBEsol+U search for the lowest filling of the orbitals (16 atoms, 15 k-points, spin-polarised, light settings): 3.1 min on 4 vCPUs (AMD EPYC).", "PBEsol+U single point (16 atoms, 15 k-points, spin-polarised): 9 s on 4 vCPUs (AMD EPYC).", "Together these used 1.7 vCPU-hours."]}}